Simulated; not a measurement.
{"formula": "Sr2LaGe6", "space_group": "P6/mmm", "property": "plasma frequency and Fermi velocity", "method": {"name": "r²SCAN", "program": "The DFT code and BoltzTraP2 26.3.1", "known_error": "In our tests on 28 metals, its plasma frequencies missed the measured ones by 13% in the median and were mostly too high, most of all in the magnets Fe and FeSn, at 1.7 and 2.6 times the measured."}, "notes": ["BoltzTraP2 interpolated the bands from 495 irreducible k-points. The sums over the Fermi surface are at 300 K, without spin–orbit coupling. The plasma frequency is Drude's, unscreened. All electrons are taken to have one mean free path λ, which isn't calculated. Correlations that make electrons heavier are left out."], "values": {"plasma_frequency_eV": 4.48, "rms_fermi_velocity_1e5_m_per_s": 7.2, "resistivity_times_mean_free_path_1e-16_ohm_m2": 18.4, "lowest_plasma_frequency_eV": 3.53, "highest_plasma_frequency_eV": 4.89, "resistivity_times_mean_free_path_along_best_axis_1e-16_ohm_m2": 16.1, "resistivity_times_mean_free_path_along_worst_axis_1e-16_ohm_m2": 25.4}, "structure": {"cell": {"a": 7.679, "c": 4.422}, "sites": [["Sr", "2c", "1/3", "2/3", 0], ["La", "1a", 0, 0, 0], ["Ge", "6k", 0.3303, 0, 0.5]], "relaxed_in": "r²SCAN", "starting_structure": "a calculated one from the Alexandria database"}, "ground_state": {"method": "r²SCAN", "program": "dft", "energy_above_hull_meV_per_atom": 79, "magnetic_order": "none"}, "notes_on_the_results": {"notes": ["The plasma frequency is 4.89 eV in the ab plane and 3.53 along c, with a root mean square of 4.48. On their own k-mesh, these sums have 0.37 states per eV and atom at the Fermi level.", "The resistivity times λ is 16.1 × 10⁻¹⁶ Ω m² in the ab plane and 25.4 along c, with a harmonic mean of 18.4."]}, "run_times": {"this_property": ["r²SCAN single point with band energies (9 atoms, 225 k-points, bands at 42 k-points): 15 s on 4 vCPUs (AMD EPYC).", "r²SCAN single point with band energies, 6 runs (9 atoms, 225 k-points): from 7 s (bands at 96 k-points) to 16 s (bands at 320 k-points) on 16 vCPUs (AMD EPYC), summing to 74 s.", "BoltzTraP2, band interpolation and Boltzmann transport, 4 runs (9 atoms, 5 bands): from 8 s (209 irreducible k-points) to 13 s (495 irreducible k-points) on 4 vCPUs (AMD EPYC), summing to 41 s.", "Together these used 23 vCPU-minutes."]}}